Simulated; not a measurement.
{"formula": "Cd3PuO6", "space_group": "R-3", "property": "relaxed structure and formation energy", "method": {"name": "r²SCAN", "program": "dft", "known_error": "On compounds of Pa to Cm in our tests, with or without rVV10, it missed over 50 measured formation enthalpies by 0.07 to 0.08 eV per atom and 147 volumes by 2.2% on average."}, "notes": ["A learned potential took the relaxation's first steps, and DFT finished it. No distortion of lower symmetry was looked for, except any that an order of spins or orbitals brings, so the crystal may be unstable against one.", "The values with spin–orbit coupling rest on a further run, with no atom moved and the spins started along c. All the others leave it out. With Pa to Cm we haven't tested the coupling's effect on the formation energy against measurement, and it can differ much between functionals and between programs.", "The hull is built from a list of measured and predicted phases of these elements, in the same method. Most of those were relaxed by a learned potential and then loosely by DFT, which in a few left the potential's cell as it was.", "In our tests the cohesive energies of Th to Cm missed by up to 1 eV per atom.", "The density takes Pu's mass number as 244.", "A label such as Pu1 counts that element's sites, in the structure's order.", "The formation energy is relative to hcp Cd, distorted δ-Pu (not its usual form, antiferromagnetic in r²SCAN, unlike the real metal) and O₂ molecules.", "A partly filled 5f shell has several states in r²SCAN, and a calculation can end in one that is up to 0.1 eV per atom above the lowest, with another gap and another ranking of the magnetic orders.", "The moments on plutonium are the spins alone, without the orbital moment, which opposes the spin and is usually as large or larger. The real moments on plutonium, and their order, may be quite different, or they may vanish.", "Plutonium has no stable isotope, so this crystal is radioactive.", "With spin–orbit coupling a gap in r²SCAN is usually too narrow, so it needn't be nearer the real one than the gap without.", "r²SCAN can choose the wrong magnetic order, or give one to a crystal that really has none."], "structure": {"cell": {"a": 9.393, "c": 11.386}, "sites": [["Cd", "18f", 0.0349, 0.2595, 0.211], ["Pu", "3a", 0, 0, 0], ["Pu", "3b", 0, 0, 0.5], ["O", "18f", 0.0154, 0.1864, 0.8833], ["O", "18f", 0.0325, 0.192, 0.4017]], "relaxed_in": "r²SCAN", "before_relaxation": {"source": "a calculated one from the Alexandria database", "space_group": "R-3", "cell": {"a": 9.522, "c": 11.402}, "sites": [["Cd", "18f", 0.0395, 0.2653, 0.2099], ["Pu", "3a", 0, 0, 0], ["Pu", "3b", 0, 0, 0.5], ["O", "18f", 0.0212, 0.1851, 0.8873], ["O", "18f", 0.0283, 0.1953, 0.4011]]}}, "values": {"formation_energy_eV_per_atom": -1.809, "energy_above_hull_meV_per_atom": 23, "cohesive_energy_eV_per_atom": 4.16, "band_gap_eV": 1.04, "gap_is_direct": true, "least_direct_gap_eV": 1.04, "density_g_per_cm3": 7.76, "volume_Å3_per_atom": 14.5, "magnetic_order": "ferromagnetic", "kind_of_order_is_decided_in_this_method": true, "net_moment_μB_per_formula_unit": 2.0, "formation_energy_with_spin_orbit_eV_per_atom": -1.858, "band_gap_with_spin_orbit_eV": 0.67, "dimensions_of_bonding": 3, "is_polar": false, "nearest_neighbours_Å": {"Pu–O": 2.01, "Cd–O": 2.18}, "neighbours": {"Cd": "6 O at 2.18 to 2.59 Å", "Pu1": "6 O at 2.15 Å [PuO₆ octahedron, angles 86 to 94°]", "Pu2": "6 O at 2.01 Å [PuO₆ octahedron]", "O1": "1 Pu at 2.15 Å and 3 Cd (1 at 2.18, 1 at 2.25 and 1 at 2.39 Å)", "O2": "1 Pu at 2.01 Å and 3 Cd (1 at 2.26, 1 at 2.38 and 1 at 2.59 Å)"}, "shortest_distances_of_other_pairs_Å": {"Cd–Pu": 3.32, "Cd–Cd": 3.43}, "lowest_mixture_of_other_formulas": [{"formula": "CdPuO4", "space_group": "Cmmm", "share_of_atoms": 0.6, "formation_energy_eV_per_atom": -2.216, "structure_is_by_analogy": true}, {"formula": "CdO", "space_group": "Fm-3m", "share_of_atoms": 0.4, "formation_energy_eV_per_atom": -1.257, "structure_is_from": "the Materials Project"}], "energy_above_that_mixture_meV_per_atom": 23}, "notes_on_the_results": {"notes": ["The lowest orders that were compared lie within 1 meV per magnetic atom of each other, so in this method the crystal would order only below about 10 K, if at all, unless other pairs of spins couple more strongly.", "Through its 6 O, Cd shares edges with 4 Cd and 2 Pu, and corners with 4 Cd (Cd–O–Cd 115 to 118°) and 2 Pu. Through its 6 O, each Pu shares edges with 6 Cd, and corners with 6 Cd.", "Another structure of this formula, one built by analogy in space group P2_1/c, lies 6 meV per atom below the crystal. That structure has a formation energy of −1.816 eV per atom and 13.4 Å³ per atom, and is listed with 20 atoms in its primitive cell. On its own mesh of k-points, that structure's gap is 0.8 eV in r²SCAN (a full calculation may find another magnetic order, and a gap that differs by about 1 eV).", "The band gap is direct, at the zone-boundary point k = (0.5, 0, 0.5). Both edges of the gap belong to the majority spin. The valence bands are as high at the zone-boundary point k = (0.5, 0.5, 0), to within 0.01 eV. r²SCAN puts the filled 5f levels of plutonium too high and the empty ones too low, so the real gap may be much wider than r²SCAN's, as it was by 1.5 to 2 eV in our tests of three dioxides. Here k is in the reciprocal axes of the conventional cell."]}, "run_times": {"relaxation_and_ground_state": ["The learned potential PET-OMat, first guess at the structure, which DFT may not use (20 atoms): 11 s on 4 vCPUs (AMD EPYC).", "r²SCAN single point, 6 runs (20 atoms): from 8 s (3×3×3 k-mesh, light settings) to 77 s (32 k-points, spin-polarised) on 4 vCPUs, summing to 4.6 min.", "r²SCAN single point, 15 runs (spin-polarised): from 41 s (20 atoms, 3×3×3 k-mesh, light settings) to 22 min (80 atoms, 36 k-points) on 16 vCPUs (Intel Xeon), summing to 56 min.", "r²SCAN single point (80 atoms, 8 k-points, spin-polarised, light settings): 11 min on 32 vCPUs (Intel Xeon).", "r²SCAN relaxation, 2 runs (20 atoms): 93 s (32 k-points, 7 steps) and 7.6 min (128 k-points, spin-polarised, 11 steps) on 16 vCPUs (Intel Xeon).", "r²SCAN single point with band energies, 4 runs (20 atoms, spin-polarised): from 91 s (3×3×3 k-mesh, bands at 13 k-points) to 2.0 min (128 k-points, bands at 38 k-points) on 16 vCPUs (Intel Xeon), summing to 7.3 min.", "r²SCAN+SOC single point with band energies, 2 runs (20 atoms, 3×3×3 k-mesh): 3.9 min (bands at 13 k-points) and 12 min (with a search for the band edges over many further k-points) on 16 vCPUs (Intel Xeon).", "Together these used 30 vCPU-hours."]}}